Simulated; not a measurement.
{"formula": "Mg5Ga5Al2", "space_group": "C2/m", "property": "optical response and colour of a metal", "method": {"name": "r²SCAN", "program": "dft", "known_error": "In our tests on 21 metals, its reflectance near 633 nm missed the measured one by 4 percentage points in the median, but by 19 to 28 in copper, TiN and AuAl₂, and in an earlier test by 38 in VN."}, "notes": ["The spectrum is that of independent particles, without local fields or spin–orbit coupling. The free electrons' damping isn't calculated, but taken as 0.1 eV. The transitions between bands are smeared by 0.1 eV, and their lifetimes, which would smooth peaks and dips, are left out.", "A reflectance is a flat surface's at normal incidence, and the colour is that of its mirror reflection in daylight. They and ε are means over polarisations. The film is free-standing and has that mean ε, and the sunlight is AM1.5G. The sphere is far smaller than the wavelength, and a value for a range is a mean over photon energy.", "The lowest plasmon is taken as the first energy at which ε₁ rises through zero with an ε₂ under 2, or under 5 if that zero is sharp. The strongest peak of energy loss can lie far higher. Over 8 eV ε₁ often grazes zero, so the plasmon can be many eV wide, and another zero could have counted. Its energy hasn't been tested against measurement."], "values": {"unscreened_plasma_energy_of_free_electrons_eV": 6.43, "least_unscreened_plasma_energy_over_polarisations_eV": 6.23, "polarisation_of_plasmon_and_onset": "none, as they are those of the mean ε", "lowest_plasmon_eV": 13.4, "interband_onset_eV": null, "reflectance_percent": {"450 nm": 80, "550 nm": 79, "633 nm": 79, "650 nm": 79}, "permittivity_at_633_nm": {"ε1": -29, "ε2": 33}, "interband_ε2": {"0.5 eV": 150, "0.75 eV": 91, "1 eV": 57, "1.25 eV": 46, "1.5 eV": 40, "2 eV": 31, "3 eV": 11, "5 eV": 2.3}, "plasmonic_quality_−ε1/ε2_at_633_nm": 0.88, "colour_CIELAB": {"L*": 91, "a*": 0, "b*": 0, "C*": 0}, "sunlight_absorbed_by_an_opaque_piece_percent": 20, "daylight_through_a_10_nm_film_percent": 12, "width_of_hyperbolic_range_eV": 0.0, "absorption_of_a_small_sphere_in_water_um2_per_um3": {"400 to 700 nm": 6.8, "700 to 1350 nm": 2.3}, "mean_interband_ε2_from_800_to_2500_nm": 70}, "structure": {"cell": {"a": 14.687, "b": 4.363, "c": 9.012, "beta": 128.41}, "sites": [["Mg", "2a", 0, 0, 0], ["Mg", "4i", 0.0816, 0, 0.7606], ["Mg", "4i", 0.1844, 0, 0.5384], ["Ga", "2d", 0, 0.5, 0.5], ["Ga", "4i", 0.27, 0, 0.1764], ["Ga", "4i", 0.4276, 0, 0.7277], ["Al", "4i", 0.3514, 0, 0.9566]], "relaxed_in": "r²SCAN", "starting_structure": "a calculated one from the Alexandria database"}, "ground_state": {"method": "r²SCAN", "program": "dft", "energy_above_hull_meV_per_atom": 73, "magnetic_order": "none"}, "notes_on_the_results": {"notes": ["The free electrons' plasma energy is 6.43 eV (6.6 nearly perpendicular to the bc plane, 6.5 at 4° from c and 6.2 along b). With the transitions between bands, the lowest plasmon lies at 13.40 eV, where the mean ε₁ rises through zero and ε₂, with the free electrons' part, is 0.08.", "The mean ε₂ of the transitions between bands is already over 1 at 0.3 eV, the lowest energy that is looked at, so no onset is given. A clear window, in which it stays under 1 just above the plasmon, is looked for only where the plasmon lies under 5 eV.", "At 633 nm, depending on the polarisation, the reflectance runs from 75 to 83%, a contrast of 8 points.", "The absorption of a small sphere of it in water has no strong, clear peak between 0.5 and 5 eV, but rises to 66 μm² per μm³ by 5 eV. The sphere's plasmon needs ε₁ near −3.5 and a small ε₂.", "From 1.59 eV to 1.68 eV, ε₁ is negative for one polarisation and positive for another. But to count as hyperbolic it has to be larger in size than ε₂ in both, and no such range is 0.05 eV wide. Within that stretch it comes nearest at 1.64 eV, where ε is −38 + 33i at 19° from a and 1.4 + 43i along b."]}, "run_times": {"this_property": ["r²SCAN single point with independent-particle optics (12 atoms, 288 k-points, 129 bands, k·p interpolation between the k-points): 55 s on 16 vCPUs (AMD EPYC)."]}}